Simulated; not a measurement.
{"formula": "Sr3(SeO3)2Cl2", "space_group": "C2", "property": "spin–orbit splittings at the band edges", "method": {"name": "r²SCAN with spin–orbit coupling", "program": "dft", "known_error": "In our tests on 11 semiconductors with no atom heavier than tellurium, r²SCAN's split-off energies were typically 5% under the measured ones (in Carrier and Wei, arXiv:cond-mat/0403409), while its gaps are usually too narrow, and its spin splittings have had only one test against measurement (Sakano et al., arXiv:1205.3005)."}, "notes": ["The bands, and so the gap, were made self-consistent with spin–orbit coupling, with no atom moved.", "Coordinates of k are in the reciprocal axes of the conventional cell.", "The remaining notes are on the crystal's structure and ground state.", "The gap in r²SCAN is typically 20 to 30% too narrow, by our tests."], "structure": {"cell": {"a": 13.218, "b": 5.571, "c": 6.669, "beta": 96.27}, "sites": [["Sr", "2a", 0, 0, 0], ["Sr", "4c", 0.2133, 0.5418, 0.2142], ["Se", "4c", 0.0948, 0.5424, 0.7354], ["Cl", "4c", 0.1611, 0.0514, 0.3755], ["O", "4c", 0.0269, 0.5883, 0.2261], ["O", "4c", 0.1315, 0.2993, 0.8839], ["O", "4c", 0.1514, 0.7669, 0.8867]], "relaxed_in": "r²SCAN", "starting_structure": "a calculated one from the Materials Project"}, "values": {"r²SCAN_gap_without_the_coupling_eV": 4.7, "r²SCAN_gap_with_the_coupling_eV": 4.69, "valence_top_at": "zone-boundary point k = (0.5, 0.5, −0.5)", "conduction_bottom_at": "near k = (0.99, 0.31, −0.5)", "valence_spin_splitting_meV": 0, "valence_spin_splitting_coefficient_α_eV_Å": "under 0.05", "conduction_spin_splitting_meV": 4}, "ground_state": {"method": "r²SCAN", "program": "dft", "energy_above_hull_meV_per_atom": 0, "magnetic_order": "none"}, "notes_on_the_results": {"notes": ["Without the coupling, neither edge is a threefold level that lies clear of the other bands, so no split-off energy is given.", "Spins at the valence edge: the band's two branches lie within 1 meV of each other. Near the zone-boundary point k = (0.5, 0.5, −0.5) they have no splitting that is linear in k, or one with a coefficient under 0.05 eV Å.", "Spins at the conduction edge: the band's two branches lie 4.1 meV apart. The edge is a valley away from the k-points at which time reversal makes them meet, so it has no linear coefficient."]}, "run_times": {"this_property": ["r²SCAN+SOC single point with band energies (13 atoms, 48 k-points, with a search for the band edges over many further k-points): 99 s on 16 vCPUs (Intel Xeon)."]}}